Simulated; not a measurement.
{"formula": "RbLi2VS4", "space_group": "Ama2", "property": "electric field gradients and quadrupole couplings", "method": {"name": "r²SCAN+rVV10", "program": "dft", "known_error": "In our tests on 74 crystals, 83 quadrupole couplings of various elements lay typically 10% from the measured ones, and within 25% four times in five, though small ones can be far off."}, "notes": ["The gradients are for atoms at rest. Vzz is the tensor's principal value of largest size. A coupling is the size of eQVzz/h, for the isotope's tabulated quadrupole moment Q (Stone, IAEA, INDC(NDS)-0833, 2021). A site's number counts its element's sites in the structure's order.", "The remaining notes are on the crystal's structure and ground state.", "The gap in r²SCAN+rVV10 is typically 20 to 30% too narrow, by our tests."], "caution": "Some of these results are doubtful; see the notes after them.", "structure": {"cell": {"a": 7.409, "b": 18.447, "c": 5.765}, "sites": [["Rb", "4b", 0.25, 0.183, 0], ["Li", "4a", 0, 0, 0.3112], ["Li", "4b", 0.25, 0.3932, 0.248], ["V", "4b", 0.25, 0.3806, 0.7486], ["S", "4b", 0.25, 0.2923, 0.5142], ["S", "4b", 0.25, 0.481, 0.5522], ["S", "8c", 0.0144, 0.3784, 0.9663]], "relaxed_in": "r²SCAN+rVV10", "starting_structure": "a guess, made by putting other elements into another crystal's structure, and relaxing or resizing it with learned potentials"}, "values": {"sites": {"Rb": {"Vzz_1e21_V_per_m2": -2.49, "asymmetry": 0.89, "isotope": "87Rb", "quadrupole_coupling_size_MHz": 8.05, "highest_NQR_line_MHz": 4.53}, "Li1": {"Vzz_1e21_V_per_m2": -0.073, "asymmetry": 0.27, "isotope": "7Li", "quadrupole_coupling_size_MHz": 0.071, "highest_NQR_line_MHz": 0.036}, "Li2": {"Vzz_1e21_V_per_m2": -0.056, "asymmetry": 0.34, "isotope": "7Li", "quadrupole_coupling_size_MHz": 0.055, "highest_NQR_line_MHz": 0.028}, "V": {"Vzz_1e21_V_per_m2": -1.43, "asymmetry": 0.83, "Vzz_axis": "towards a neighbouring S", "isotope": "51V", "quadrupole_coupling_size_MHz": 1.79, "highest_NQR_line_MHz": 0.356}, "S1": {"Vzz_1e21_V_per_m2": 0.8, "asymmetry": 0.16, "isotope": "33S", "quadrupole_coupling_size_MHz": 1.34, "highest_NQR_line_MHz": 0.674}, "S2": {"Vzz_1e21_V_per_m2": 1.95, "asymmetry": 0.04, "isotope": "33S", "quadrupole_coupling_size_MHz": 3.28, "highest_NQR_line_MHz": 1.64}, "S3": {"Vzz_1e21_V_per_m2": -1.43, "asymmetry": 0.75, "isotope": "33S", "quadrupole_coupling_size_MHz": 2.41, "highest_NQR_line_MHz": 1.31}}}, "ground_state": {"method": "r²SCAN+rVV10", "program": "dft", "energy_above_hull_meV_per_atom": 4, "magnetic_order": "none"}, "notes_on_the_results": {"notes": ["By Löwdin's projections, V's d orbitals hold 3.77 electrons, and dxy + dx²−y² − (dxz + dyz)/2 − dz² is −0.07, with z along the axis of Vzz. These counts move charge from anions to cations, so they compare only between sites with like neighbours, and to about 0.03 electron. A positive imbalance makes Vzz more positive, but uneven p orbitals, which aren't counted, often outweigh it.", "Where the asymmetry is near 1, Vzz's sign and axis say little."]}, "run_times": {"this_property": ["r²SCAN+rVV10 single point with electric field gradients (16 atoms, 120 k-points): 22 s on 16 vCPUs (Intel Xeon).", "r²SCAN+rVV10 single point (16 atoms, 120 k-points): 11 s on 16 vCPUs (AMD EPYC).", "Together these used 8.8 vCPU-minutes."]}}